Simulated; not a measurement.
{"reaction": "[Cu(H₂O)₆]²⁺ + P₂O₇⁴⁻ ⇌ [Cu(P₂O₇)(H₂O)₃]²⁻ + 3 H₂O", "what": "Binding of P₂O₇⁴⁻, to give Cu(II) with 1 × pyrophosphate, at a net charge of −2", "ligand": {"name": "pyrophosphate", "as_a_neutral_molecule": "H₄P₂O₇", "SMILES_without_its_movable_protons,_and_with_its_donors_numbered": "[O-:1]P([O-:2])(=[O:3])OP([O-:4])([O-:5])=[O:6]"}, "about": "An equilibrium in water at 25 °C and infinite dilution, of the sort that decides what wet etches, cleans and polishes dissolve and keep in solution. A complex here has one central atom, and is given in its lowest form found, with whatever number of bound waters that has. Ions and ligands are crossed to fill series, so many of these species would really precipitate, polymerise or react further, or form too slowly to be seen, and none of that is considered.", "series": ["Binding of P₂O₇⁴⁻, to give M(II) with 1 × pyrophosphate, at a net charge of −2", "Binding of L, with a charge of −4, to give Cu(II) with 1 × L, at a net charge of −2", "Binding of P₂O₇⁴⁻, to give Cu(II) with n × pyrophosphate, at a net charge of +2 − 4n"], "method": {"solvent": "There are two models of the water, both inside a continuum. The fuller one gives each solute 12 explicit outer waters, beyond any that are bound to its centre. The other has no outer waters. The continuum has no hydrogen bonds, and hydrates small or highly charged ions too weakly, so without outer waters a reaction that neutralises charge is often too favourable by many powers of ten.", "structures": "The learned potential OrbMol-v2, with a cheap continuum and corrections from DFT, searched the number of bound waters, the donors, the protons' places, the shape and the conformation. The lowest forms were then relaxed in B3LYP-D4 by PySCF, in C-PCM water with SMD's radii, with def2-SVP on H to F, def2-TZVP on heavier atoms (less the main groups' f functions), and diffuse functions on N, chalcogens and halogens. They were ranked by their free energy in ωB97M-V, the main method, less 8 kJ/mol for each bound water, which is our estimate of its gain from outer waters. The lowest was given outer waters, as were any close second and any likely form with one or two more bound waters, which may last only among outer ones. The lowest of those was then taken, by that method and the potential's vibrations, or by DFT's own where those were in doubt. It's used in every method. The model with no outer waters uses the form from which that cluster was begun, which needn't be its own lowest. Except under its clusters, a species is described below as it is with no outer waters.", "outer_waters": "The learned potential searched about 250 arrangements of the outer waters on that form, and B3LYP-D4 relaxed the whole of the likeliest cluster in which the solute keeps its protons and ligands. Its vibrations are from one-sided differences of DFT's forces, less the potential's estimate of their anharmonic error. A solute X has the chemical potential of X(H₂O)₁₂, less that of (H₂O)₁₂ at a twelfth of the liquid's concentration. One minimum so stands for the liquid's many arrangements. Bound waters may come off as it relaxes, which leaves more than 12 outer ones, and those further ones are subtracted at water's own chemical potential. The solute's conformation isn't searched again among the waters, so it may keep an inner hydrogen bond that they would really open. A free ligand, or an ion with only water's ligands, usually has the mean of two or three independent searches. Any CCSD(T) value with outer waters is ωB97M-V's, plus what CCSD(T) changes in the reaction without them, in which each proton is for this counted as H₃O⁺ less H₂O. There is none if a species has another form among the waters.", "free_energies": "All methods share the terms for nuclear motion: a rigid rotor with B3LYP-D4's unscaled harmonic vibrations, from differences of its forces, with Grimme's free-rotor entropy for modes under about 100 cm⁻¹. Small imaginary wavenumbers, which waters' nearly free turns often give, count as real. The terms include the spin's multiplicity and the symmetry number, which for a complex and its clusters is that of its donors on the nearest ideal polyhedron, halved if it's chiral and its ligand isn't. A linear complex has the whole molecule's, if that is larger. Other forms, conformers and orbital degeneracy aren't counted. Solutes are at 1 mol/L, and water is the pure liquid.", "stand_ins": "So it searched again, with a closed-shell element standing in for the centre, for the forms and outer waters of [Cu(P₂O₇)(H₂O)₄]²⁻. DFT relaxed both results with the real element, and the second was taken if it was clearly lower or a new form.", "energies": "Final energies are single points by PySCF, in the def2-TZVPD basis with density fitting, in SMD's continuum of water at 25 °C, with SMD18's radii for Br and I and at least 2 Å for each metal. Elements past Kr have def2's scalar-relativistic core potentials, and there is no other relativity, no spin–orbit coupling and no counterpoise correction. The second continuum is C-PCM, with 1.2 times the van der Waals radii (1.32 Å for H, and at least 2.4 Å for metals) and no surface tensions. The values in a vacuum are on the same structures. There most ions with two or more negative charges don't bind their last electrons, which only the basis holds in. ωB97M-V was repeated in def2-QZVPPD, as a check of the basis. Psi4 repeated ωB97M-V as a second code, with PCMSolver's IEF-PCM on the same spheres, in the median of five tilings. It began from PySCF's orbitals in a small basis, and took from PySCF SMD's surface tensions and any core potentials' integrals. Open shells are unrestricted. Several fillings of the centre's open shell were tried where its levels lie close.", "water": "With outer waters, a water molecule's chemical potential is the step from (H₂O)₁₂ to (H₂O)₁₃, by the means of about 16 searches of each. Without them, it's that of one molecule in the continuum, at 55.34 mol/L.", "properties": "Charges, spins and Wiberg's bond orders are of ωB97M-V's orbitals in SMD, in intrinsic atomic orbitals that are built on the free atoms' Hartree–Fock orbitals. The frontier levels are that calculation's too, where the lowest empty one is often a diffuse state, and the dipole is about the centre of mass.", "tests": "Of 464 species that were searched again with twice the starts, 13 came out over 14 kJ/mol lower with outer waters, which is 2.5 powers of ten in a constant, and 13 as much higher. The largest fall was 25 kJ/mol. Of 925 searches of outer waters on ions that had several, 1 ended over 25 kJ/mol above their middle one, or the lower of two. Such a stray is left out, but wouldn't be noticed in a complex with a ligand, which nearly always has only one. In 189 reactions with no outer waters, ωB97M-V/def2-QZVPPD was 2.9 kJ/mol from the main method on average (4.2% of their free energies' mean size). In 189 reactions with no outer waters, ωB97M-V by Psi4 was 0.9 kJ/mol from the main method on average (1.3% of their free energies' mean size).", "runs": "The runs below include those on rival forms, whose warnings needn't apply to the forms that are used."}, "results": [{"model": "with 12 outer waters", "equation": "[Cu(H₂O)₆]²⁺ + P₂O₇⁴⁻ ⇌ [Cu(P₂O₇)(H₂O)₃]²⁻ + 3 H₂O", "known_error": "Against 553 binding constants that were measured, or follow from measured constants, ωB97M-V's values with 12 outer waters were 2.5 powers of ten off on average (50% of their mean size), with a mean error of +1.8. The other methods' average misses were: PBE0-D3(BJ) 3.3, r²SCAN-D4 2.9, CCSD(T) 2.5 (on 131). Between like-charged cases that differ only in the ion or the ligand, the 2741 changes were off by 67% of their measured mean size, and 92% of the 1754 of a power of ten or more had the right sign. Within one oxidation state, the 2708 changes were off by 67% of their measured mean size, and 92% of the 1736 of a power of ten or more had the right sign. The check of ωB97M-V, whose marks were 2 powers of ten, 50% and 85%, was missed. For the 172 with a ligand that we class, like this one, as binding by two donors, the mean error was +2.3, with a standard deviation of 1.8. For the 20 with this case's charges, the mean error was +9.3, with a standard deviation of 4.6. For the 59 with this ion, the mean error was +2.8, with a standard deviation of 2.0. For the 2 with this ligand, the mean error was +4.5.", "scatter": "Independent searches of one solute's outer waters scatter by about 6 kJ/mol, which here is a standard deviation of about 1.3 in the value.", "log₁₀ K of binding": {"ωB97M-V": 14.8, "PBE0-D3(BJ)": 17.4, "r²SCAN-D4": 16.2}, "agreement": "The 3 methods agree in sign, and span 2.6, or 18% of ωB97M-V's value. They share the structures and the model of the water, whose errors aren't in that spread."}, {"model": "with no outer waters", "equation": "[Cu(H₂O)₆]²⁺ + P₂O₇⁴⁻ ⇌ [Cu(P₂O₇)(H₂O)₄]²⁻ + 2 H₂O", "known_error": "Against 553 binding constants that were measured, or follow from measured constants, ωB97M-V's values with no outer waters were 9.3 powers of ten off on average (185% of their mean size), with a mean error of +9.3. The other methods' average misses were: PBE0-D3(BJ) 10.0, r²SCAN-D4 10.1, LC-ωPBE-D3(BJ) 10.4, CCSD(T) 9.1 (on 188). Between like-charged cases that differ only in the ion or the ligand, the 2741 changes were off by 121% of their measured mean size, and 93% of the 1754 of a power of ten or more had the right sign. Within one oxidation state, the 2708 changes were off by 120% of their measured mean size, and 93% of the 1736 of a power of ten or more had the right sign. The check of ωB97M-V, whose marks were 2 powers of ten, 50% and 85%, was missed. For the 172 with a ligand that we class, like this one, as binding by two donors, the mean error was +9.8, with a standard deviation of 4.6. For the 20 with this case's charges, the mean error was +22.1, with a standard deviation of 4.2. For the 59 with this ion, the mean error was +9.6, with a standard deviation of 5.4. For the 2 with this ligand, the mean error was +19.2.", "log₁₀ K of binding": {"ωB97M-V": 31.6, "PBE0-D3(BJ)": 33.3, "r²SCAN-D4": 34.7, "LC-ωPBE-D3(BJ)": 33.2}, "agreement": "The 4 methods agree in sign, and span 3.1, or 10% of ωB97M-V's value. They share the structures and the model of the water, whose errors aren't in that spread.", "in_another_continuum": {"ωB97M-V in C-PCM": 46.4}, "repeats": {"ωB97M-V": 31.61, "ωB97M-V/def2-QZVPPD": 31.41, "ωB97M-V by Psi4": 31.59}}], "free_energy's_parts_kJ_per_mol": {"ωB97M-V energy in a vacuum": -3214.4, "ωB97M-V SMD solvation": 3037.1, "B3LYP-D4 nuclear motion, with spin and symmetry": -3.1, "total with no outer waters": -180.4, "ωB97M-V change to the model with outer waters": 96.0, "total with 12 outer waters": -84.4}, "species": [{"species": "[Cu(H₂O)₆]²⁺", "spin": "doublet", "spins_tried": ["doublet"], "ωB97M-V_⟨S²⟩": 0.751, "coordination_number": 6, "shape": "octahedral", "bonds_to_the_centre": [{"donor": "H₂O", "B3LYP-D4_lengths_Å": [2.022, 2.025, 2.027, 2.028, 2.302, 2.309], "ωB97M-V_bond_orders": [0.18, 0.18, 0.18, 0.18, 0.07, 0.07]}], "ωB97M-V_charges_e": {"Cu": 1.49, "H₂O, on average": 0.09}, "ωB97M-V_spin_on_the_centre": 0.81, "most_positive_proton": {"on": "O", "ωB97M-V_charge_e": 0.442, "B3LYP-D4_bond_length_Å": 0.973}, "ωB97M-V_levels_eV": {"highest filled": -11.1, "lowest empty": -1.126}, "ωB97M-V_dipole_D": 3.8, "ωB97M-V_SMD_solvation_energy_kJ_per_mol": -919.8, "B3LYP-D4_zero_point_energy_kJ_per_mol": 385.2, "B3LYP-D4_symmetric_stretch_of_the_bonds_to_the_centre_cm⁻¹": 373, "symmetry_number": 24, "searched": {"relaxations by the learned potential": 264, "constitutions ranked by DFT": 8, "forms that DFT began to relax": 6}, "other_forms": [{"form": "[Cu(H₂O)₅]²⁺", "spin": "doublet", "shape": "square pyramidal", "donors": {"H₂O": 5}, "free_energy_above_it_with_no_outer_waters_kJ_per_mol": {"ωB97M-V": 5.5, "PBE0-D3(BJ)": 2.9, "r²SCAN-D4": 5.8, "LC-ωPBE-D3(BJ)": -0.2}}, {"form": "[Cu(H₂O)₄]²⁺", "spin": "doublet", "shape": "square planar", "donors": {"H₂O": 4}, "free_energy_above_it_with_no_outer_waters_kJ_per_mol": {"ωB97M-V": 33.1, "PBE0-D3(BJ)": 29.0, "r²SCAN-D4": 35.6, "LC-ωPBE-D3(BJ)": 23.6}}], "its_clusters_with_outer_waters": [{"hydrogen_bonds_given_to_the_outer_waters": 12, "hydrogen_bonds_taken_from_them": 5, "ωB97M-V_charge_on_them_e": 0.58, "B3LYP-D4_bonds_to_the_centre_Å": {"H₂O": [2.018, 2.023, 2.03, 2.035, 2.403, 2.435]}, "ωB97M-V_chemical_potential_less_that_with_no_outer_waters_kJ_per_mol": -25.5}, {"hydrogen_bonds_given_to_the_outer_waters": 12, "hydrogen_bonds_taken_from_them": 4, "ωB97M-V_charge_on_them_e": 0.6, "B3LYP-D4_bonds_to_the_centre_Å": {"H₂O": [1.963, 1.994, 2.066, 2.082, 2.33, 2.508]}, "ωB97M-V_chemical_potential_less_that_with_no_outer_waters_kJ_per_mol": -27.8}, {"hydrogen_bonds_given_to_the_outer_waters": 12, "hydrogen_bonds_taken_from_them": 4, "ωB97M-V_charge_on_them_e": 0.62, "B3LYP-D4_bonds_to_the_centre_Å": {"H₂O": [2.004, 2.019, 2.022, 2.033, 2.425, 2.428]}, "ωB97M-V_chemical_potential_less_that_with_no_outer_waters_kJ_per_mol": -25.9}]}, {"species": "P₂O₇⁴⁻", "spin": "singlet", "ωB97M-V_most_negative_donor's_charge_e": -1.22, "ωB97M-V_levels_eV": {"highest filled": -8.695, "lowest empty": 1.201}, "ωB97M-V_dipole_D": 1.78, "ωB97M-V_SMD_solvation_energy_kJ_per_mol": -3196.1, "B3LYP-D4_zero_point_energy_kJ_per_mol": 72.6, "symmetry_number": 2, "searched": {"relaxations by the learned potential": 220, "constitutions ranked by DFT": 1, "forms that DFT began to relax": 5}, "its_clusters_with_outer_waters": [{"hydrogen_bonds_given_to_the_outer_waters": 0, "hydrogen_bonds_taken_from_them": 14, "ωB97M-V_charge_on_them_e": -1.09, "ωB97M-V_chemical_potential_less_that_with_no_outer_waters_kJ_per_mol": -116.8}, {"hydrogen_bonds_given_to_the_outer_waters": 0, "hydrogen_bonds_taken_from_them": 16, "ωB97M-V_charge_on_them_e": -1.15, "ωB97M-V_chemical_potential_less_that_with_no_outer_waters_kJ_per_mol": -116.4}, {"hydrogen_bonds_given_to_the_outer_waters": 0, "hydrogen_bonds_taken_from_them": 14, "ωB97M-V_charge_on_them_e": -1.08, "ωB97M-V_chemical_potential_less_that_with_no_outer_waters_kJ_per_mol": -119.3}]}, {"species": "[Cu(P₂O₇)(H₂O)₄]²⁻", "spin": "doublet", "spins_tried": ["doublet"], "ωB97M-V_⟨S²⟩": 0.752, "coordination_number": 6, "shape": "octahedral", "opposite_each_other": ["H₂O and H₂O", "H₂O and phosphoryl O of P₂O₇", "H₂O and phosphoryl O of P₂O₇"], "bonds_to_the_centre": [{"donor": "phosphoryl O of P₂O₇", "B3LYP-D4_lengths_Å": [1.953, 1.954], "ωB97M-V_bond_orders": [0.25, 0.25]}, {"donor": "H₂O", "B3LYP-D4_lengths_Å": [2.058, 2.061, 2.471, 2.481], "ωB97M-V_bond_orders": [0.15, 0.15, 0.06, 0.05]}], "ωB97M-V_charges_e": {"Cu": 1.41, "P₂O₇": -3.46, "H₂O, on average": 0.01}, "ωB97M-V_spin_on_the_centre": 0.76, "most_positive_proton": {"on": "O", "ωB97M-V_charge_e": 0.436, "B3LYP-D4_bond_length_Å": 0.972}, "ωB97M-V_levels_eV": {"highest filled": -9.406, "lowest empty": -0.157}, "ωB97M-V_dipole_D": 27.59, "ωB97M-V_SMD_solvation_energy_kJ_per_mol": -1017.2, "B3LYP-D4_zero_point_energy_kJ_per_mol": 336.7, "symmetry_number": 2, "searched": {"relaxations by the learned potential": 528, "constitutions ranked by DFT": 64, "forms that DFT began to relax": 18}, "other_forms": [{"form": "[Cu(HP₂O₇)(OH)(H₂O)₂]²⁻", "spin": "doublet", "shape": "square pyramidal", "donors": {"phosphoryl O of HP₂O₇": 2, "H₂O": 2, "OH": 1}, "the_ligands'_movable_protons_are_on": {"phosphoryl O": 1}, "free_energy_above_it_with_no_outer_waters_kJ_per_mol": {"ωB97M-V": 9.5, "PBE0-D3(BJ)": 8.1, "r²SCAN-D4": 10.7, "LC-ωPBE-D3(BJ)": 6.2}}, {"form": "[Cu(P₂O₇)(H₂O)₃]²⁻", "spin": "doublet", "shape": "square pyramidal", "donors": {"phosphoryl O of P₂O₇": 2, "H₂O": 3}, "free_energy_above_it_with_no_outer_waters_kJ_per_mol": {"ωB97M-V": 20.8, "PBE0-D3(BJ)": 18.0, "r²SCAN-D4": 16.2, "LC-ωPBE-D3(BJ)": 15.9}}], "B3LYP-D4_harmonic_wavenumbers_cm⁻¹": "49 53 58 77 86 97 100 105 115 118 129 145 164 189 199 219 224 245 299 312 315 316 320 345 359 424 441 460 475 489 491 498 508 533 554 594 596 616 684 837 876 886 942 972 1026 1051 1135 1142 1579 1580 1598 1602 3154 3156 3738 3740 3812 3814 3821 3822", "B3LYP-D4_atoms_Å": "Cu 0.000 0.000 0.000; O -0.767 1.621 0.774; P -2.266 1.692 1.171; O -3.163 1.316 0.002; O -2.602 2.984 1.864; O -2.457 0.516 2.302; P -1.588 -0.868 2.467; O -1.127 -1.222 1.027; O -0.402 -0.531 3.357; O -2.547 -1.888 3.017; O 1.261 1.172 -1.132; O 1.708 -0.063 1.798; O 0.890 -1.626 -0.894; O -1.666 0.078 -1.823; H 1.009 2.103 -1.012; H 1.173 1.005 -2.086; H 1.990 0.852 1.942; H 0.976 -0.213 2.462; H 1.861 -1.601 -0.846; H 0.631 -2.430 -0.412; H -2.005 -0.822 -1.933; H -2.309 0.520 -1.199", "its_clusters_with_outer_waters": [{"its_form_in_this_cluster": {"form": "[Cu(P₂O₇)(H₂O)₃]²⁻", "spin": "doublet", "shape": "square pyramidal", "donors": {"phosphoryl O of P₂O₇": 2, "H₂O": 3}}, "hydrogen_bonds_given_to_the_outer_waters": 3, "hydrogen_bonds_taken_from_them": 11, "ωB97M-V_charge_on_them_e": -0.53, "B3LYP-D4_bonds_to_the_centre_Å": {"phosphoryl O of P₂O₇": [1.944, 1.963], "H₂O": [2.01, 2.03, 2.412]}, "ωB97M-V_chemical_potential_less_that_with_no_outer_waters_kJ_per_mol": -66.0}], "the_first_cluster's_B3LYP-D4_atoms_Å": "Cu 0.000 0.000 0.000; O -1.107 1.365 0.833; P -2.630 1.196 1.031; O -3.324 0.847 -0.275; O -3.230 2.365 1.769; O -2.780 -0.097 2.016; P -1.698 -1.306 2.223; O -0.995 -1.462 0.852; O -0.715 -0.877 3.293; O -2.529 -2.521 2.564; O 0.818 1.402 -1.184; O 1.455 0.001 1.924; O 1.065 -1.357 -1.071; O -2.424 -0.808 -2.282; H 0.453 2.301 -0.981; H 0.451 1.195 -2.086; H 1.691 0.895 2.214; H 0.741 -0.305 2.543; H 1.867 -1.609 -0.526; H 0.558 -2.178 -1.179; H -2.256 -1.700 -1.899; H -2.728 -0.256 -1.523; O -5.425 -0.967 -0.197; H -5.026 -1.810 0.108; H -4.680 -0.324 -0.203; O -1.720 4.688 1.487; H -1.262 4.502 0.639; H -2.304 3.902 1.607; O -3.225 2.372 4.522; H -2.315 2.037 4.693; H -3.275 2.374 3.537; O -2.453 2.652 -2.229; H -2.820 2.031 -1.557; H -1.880 2.090 -2.788; O 0.292 2.935 2.557; H -0.246 3.741 2.424; H -0.147 2.304 1.936; O -1.940 -3.210 -0.977; H -2.800 -3.454 -0.575; H -1.535 -2.642 -0.276; O -0.600 1.433 4.725; H -0.238 2.040 4.039; H -0.687 0.574 4.244; O -2.565 -3.458 5.116; H -2.538 -3.095 4.195; H -2.082 -2.806 5.645; O 3.037 -1.807 0.651; H 3.900 -1.438 0.406; H 2.623 -1.139 1.248; O -0.418 3.861 -0.902; H -1.202 3.509 -1.405; H -0.039 4.551 -1.468; O -0.599 0.792 -3.373; H -1.212 0.079 -3.036; H -0.327 0.529 -4.265; O -4.219 -3.367 0.662; H -3.634 -3.094 1.422; H -4.761 -4.099 0.991"}], "run_times": ["a search by a learned potential (OrbMol-v2, with a cheap continuum), with single points by B3LYP-D4 in C-PCM water in PySCF, 2 runs (3 to 19 atoms): 18 to 197 s each on 8 vCPUs (AMD EPYC).", "relaxation of the likeliest forms by B3LYP-D4 in C-PCM water, in PySCF, 2 runs (9 to 19 atoms): 200 to 597 s each on 8 vCPUs (AMD EPYC).", "a search by a learned potential (OrbMol-v2, with a cheap continuum), with single points and forces by B3LYP-D4 in C-PCM water in PySCF (19 atoms): 230 s on 8 vCPUs (AMD EPYC).", "relaxation of the likeliest forms by B3LYP-D4 in C-PCM water, in PySCF (3 atoms): 17 s on 4 vCPUs (AMD EPYC).", "vibrations by B3LYP-D4 in C-PCM water, in PySCF, 2 runs (3 to 9 atoms): 5 to 274 s each on 4 vCPUs (AMD EPYC).", "def2-TZVPD single points in PySCF, in four functionals in SMD water, and in ωB97M-V also in C-PCM and a vacuum, 10 runs (3 to 19 atoms): 11 to 1,510 s each on 4 vCPUs (AMD EPYC).", "vibrations by B3LYP-D4 in C-PCM water, in PySCF, 6 runs (13 to 22 atoms): 98 to 1,234 s each on 16 vCPUs (AMD EPYC, Intel Xeon).", "a search of outer waters by a learned potential (OrbMol-v2, with a cheap continuum), 7 runs (45 to 58 atoms): 717 to 1,327 s each on 32 vCPUs (AMD EPYC, Intel Xeon).", "relaxation with outer waters by B3LYP-D4 in C-PCM water, in PySCF, 6 runs (45 to 55 atoms): 872 to 1,776 s each on 16 vCPUs (AMD EPYC, Intel Xeon).", "vibrations with outer waters by B3LYP-D4 in C-PCM water, in PySCF, 20 runs (45 to 58 atoms): 1,165 to 4,338 s each on 32 vCPUs (AMD EPYC, Intel Xeon).", "def2-TZVPD single points in PySCF, in three functionals in SMD water, 6 runs (45 to 55 atoms): 686 to 1,498 s each on 16 vCPUs (AMD EPYC, Intel Xeon).", "a search by a learned potential (OrbMol-v2, with a cheap continuum), with single points by B3LYP-D4 in C-PCM water in PySCF (9 atoms): 36 s on 16 vCPUs (Intel Xeon).", "a search by a learned potential (OrbMol-v2, with a cheap continuum), with single points and forces by B3LYP-D4 in C-PCM water in PySCF (25 atoms): 1,142 s on 16 vCPUs (AMD EPYC).", "relaxation of the likeliest forms by B3LYP-D4 in C-PCM water, in PySCF, 2 runs (25 atoms): 2,060 to 2,419 s each on 16 vCPUs (AMD EPYC).", "a search by a learned potential (OrbMol-v2, with a cheap continuum and a closed-shell stand-in for the centre), with single points and forces by B3LYP-D4 in C-PCM water in PySCF (25 atoms): 1,802 s on 16 vCPUs (AMD EPYC).", "def2-TZVPD single points in PySCF, in four functionals in SMD water, and in ωB97M-V also in C-PCM and a vacuum, 5 runs (22 atoms): 960 to 1,255 s each on 8 vCPUs (AMD EPYC).", "relaxation with outer waters by B3LYP-D4 in C-PCM water, in PySCF, 2 runs (58 atoms): 1,623 to 2,283 s each on 32 vCPUs (AMD EPYC).", "a search of outer waters by a learned potential (OrbMol-v2, with a cheap continuum), with a closed-shell stand-in for the centre (58 atoms): 1,510 s on 32 vCPUs (Intel Xeon).", "def2-TZVPD single points in PySCF, in three functionals in SMD water (58 atoms): 1,686 s on 32 vCPUs (AMD EPYC).", "ωB97M-V/def2-QZVPPD single point in SMD water, in PySCF (19 atoms): 185 s on 8 vCPUs (AMD EPYC).", "ωB97M-V/def2-QZVPPD single point in SMD water, in PySCF, 2 runs (3 to 9 atoms): 8 to 115 s each on 4 vCPUs (AMD EPYC).", "ωB97M-V/def2-QZVPPD single point in SMD water, in PySCF (22 atoms): 448 s on 16 vCPUs (AMD EPYC)."]}